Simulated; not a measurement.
{"formula": "Ba2Pd5Ga4", "space_group": "Fmmm", "property": "orbital make-up of the electronic states", "method": {"name": "r²SCAN, with Löwdin's projections of the states", "program": "our DFT code", "known_error": "In our tests on 61 crystals, our DFT code and VASP agreed within 0.05 eV on a centre and 1 point on a share nine times in ten, but another choice of orbitals often changes a share by 10 to 60% of itself, and typically moves a centre by 0.1 eV, or by 0.3 for an early metal's d and 0.7 for a metal's p."}, "notes": ["Our DFT code projects the states on free atoms' orbitals, made orthogonal by Löwdin's method, and our own script averages over energy, so counts and shares are approximate.", "A shell's centre is the mean energy of the middle 80% of its filled states, over all its element's atoms, and its marks are the means around their 10% and 90% points. Its count includes its share of the bonds, so a formally empty shell has one too.", "Energies are from the Fermi level, and states are counted down to −12 eV, or −17 for Ba 5p, Ga 4s and Ga 4p. A shell may have gaps between its marks, so its centre is a mean and needn't be a level. Weight in a distant band can pull a mark far out, and the centre too.", "Densities of states are of both spins, and are converged to about 5%, except beside narrow peaks and in dips. Those at the Fermi level are averaged over about 0.1 eV, so beside a steep edge they take in its tail.", "The rest of the states lies in shells that aren't named, such as most elements' outer s, or in no orbital, as between the atoms. Most metals' empty p shells aren't projected on, so their neighbours' counts and shares take in part of that weight.", "The empty d shell of Ba is projected on for the shares, and not for the counts.", "The d shell of Ba is wide enough to take in part of the neighbours' states, so its weight at the Fermi level can be too high.", "These states are calculated without spin–orbit coupling, which would split Ba 5p."], "values": {"filled_shells": {"Ba 5p": {"electrons_per_atom": 5.9, "centre_eV": -13.7, "lower_mark_eV": -13.9, "upper_mark_eV": -12.7}, "Pd 4d": {"electrons_per_atom": 9.4, "centre_eV": -3.32, "lower_mark_eV": -4.8, "upper_mark_eV": -2.2}, "Ga 4s": {"electrons_per_atom": 1.3, "centre_eV": -6.49, "lower_mark_eV": -8.2, "upper_mark_eV": -1.7}, "Ga 4p": {"electrons_per_atom": 2.2, "centre_eV": -2.81, "lower_mark_eV": -6.6, "upper_mark_eV": -0.4}}, "states_at_the_fermi_level_per_eV_per_atom": 0.51, "mean_states_per_eV_per_atom_in_ranges_from_the_fermi_level": {"−1.5 to 0 eV": 0.37, "−0.3 to 0 eV": 0.54, "0 to 0.3 eV": 0.4, "0 to 1.5 eV": 0.49}, "shares_at_the_fermi_level_percent": {"Ga 4p": 42, "Pd 4d": 28, "Ba 5d": 15, "Ga 4s": 5, "the rest": 10}, "states_at_the_fermi_level_per_eV_per_atom_of_its_element": {"Ba 5d": 0.43, "Pd 4d": 0.32, "Ga 4s": 0.068, "Ga 4p": 0.6}}, "structure": {"cell": {"a": 5.855, "b": 10.338, "c": 15.125}, "sites": [["Ba", "8i", 0, 0, 0.3653], ["Pd", "4a", 0, 0, 0], ["Pd", "8e", 0.25, 0.25, 0], ["Pd", "8f", 0.25, 0.25, 0.25], ["Ga", "16m", 0, 0.1632, 0.1271]], "relaxed_in": "r²SCAN", "starting_structure": "a calculated one from the Alexandria database"}, "ground_state": {"method": "r²SCAN", "program": "our DFT code", "energy_above_hull_meV_per_atom": 26, "magnetic_order": "none"}, "notes_on_the_results": {"notes": ["Within 1.5 eV of the Fermi level the density of states, per eV and atom and averaged over about 0.1 eV, is highest (0.59) at +0.75 eV. Within 1.5 eV of the Fermi level it is lowest (0.21) at −0.50 eV."]}, "run_times": {"this_property": ["Our DFT code, r²SCAN single point with density of states, 2 runs (11 atoms, 8×8×8 k-mesh, 14×14×14 k-mesh for the density of states): 55 to 61 s each on 16 vCPUs (AMD EPYC).", "Of these, the runs added for the analysis of the shells (methods run: r²SCAN) used 15 vCPU-minutes.", "Of these, the runs added for the analysis of the Fermi level (methods run: r²SCAN) used 16 vCPU-minutes.", "A calculation may also rest on runs that weren't added for it."]}}